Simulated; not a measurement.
{"material": "amorphous SiO₂/largely crystalline HfO₂ with an oxide layer of Th", "family": "dipole layers between amorphous silica and largely crystalline hafnia", "design": {"dopant": "Th", "codopant": null, "share": 50}, "added_cations_1e14_per_cm2": {"Th": 7.26}, "method": "Learned potentials made this structure. NEP89 quenched the two films, and PET-MAD relaxed them, and then, with every mass set to 25 u, melted the middle of the stack at 5000 K, held it at 3200 K for 4.5 ps, cooled it to 1400 K in 9 ps and then to 100 K, and relaxed it. r²SCAN at 500 eV (PAW, Γ point, dipole correction) then relaxed it for up to 12 steps, towards 0.12 eV/Å. Atoms tagged 0 stayed where the potentials put them, and those tagged 2 moved as one body. The undoped stacks' and crystalline oxides' values were calculated beforehand in the DFT code, with the same PAW files. A threshold shift is the vacuum step of a blank, which is the same stack with a layer of HfO₂, less this stack's.", "check_against_measurements": "This method missed its check: for six elements, differences between mean shifts were 0.32 V off, where 0.25 was allowed and predicting no change gives 0.44. That supports a large change's direction, and not its size. The other quantities are unchecked. No measured shift was compared for Th.", "limits": "There is no silicon channel, gate metal or fixed charge, and the layer was put at the interface by hand. The potentials have no explicit long-range electrostatics. PET-MAD's energies favour large dipoles more than r²SCAN's do, so it probably exaggerates differences between layers. The slab's free faces can set its gap. The melt's height is fixed by an assumed volume for each oxide, which the added thickness mostly repeats.", "note": "This is one small glass. Its step scatters from glass to glass by 0.6 to 1.2 V, depending on the layer, so only the mean of many is a prediction. A state's shares are as the DFT code divides it among the atoms, and another division would give other shares.", "zero_of_the_shifts": "The blank only adds HfO₂ to HfO₂, which should shift nothing, yet its vacuum step lies 0.26 ± 0.05 V from that of the stack with no layer, for an unknown cause. So the zero of these shifts is unsure by about that much, and those from the blank were mostly more negative than the measured ones.", "threshold_shift_of_all_cells_V": {"mean": -0.469, "standard_error": 0.066, "cells": 127, "mean_from_the_stack_with_no_layer": -0.197}, "r2SCAN": {"vacuum_step_hafnia_less_silica_eV": -0.832, "slab_gap_eV": 4.337, "highest_filled_state_shares": {"O": 0.92, "Si": 0.01, "Hf": 0.02, "Th": 0.05}, "lowest_empty_state_shares": {"O": 0.54, "Si": 0.03, "Hf": 0.05, "Th": 0.38}, "threshold_shift_V": -0.997, "largest_force_left_eV_per_angstrom": 0.08, "dopants": {"Th": {"effective_coordination_number": 5.49, "oxygen_bond_angstrom": 2.314, "share_of_its_oxygens_on_Si": 0.31, "share_of_its_oxygens_on_Hf": 0.69}}, "Si_O_Si_bridges": 43, "oxygens_on_one_Si": 11, "O_O_bonds": 0}, "structure_from_the_learned_potentials": {"cell_angstrom": [10.5, 10.5, 30.0], "elements": "O O Si O O Si O O O O Si Si O Si O O Si Si Si O Si O O O Si Si O O O O Si Si O O O O Si O O O O O Si O Si Si O Si O O O O Si O O O O O O O O Si O Si Si Si O O Si O O O O O Hf O O O O O O Hf Hf Hf Hf O Hf Hf O O O O O O O Hf O Hf O O O O O O Hf O Hf Hf O O Hf O Hf O O O O O Hf Hf Hf O O Hf O O O Hf O O O Hf Hf O O Hf O O O O Hf Hf O O O O Th Th O Th O O O O Th O Th O Th O O Th O O O Th O O", "tags": "100111001101111001110010100101000110100000010100001100010110011111110101211221212111122111112222212112211222112221221111111122221112212212112222111111111111111111111111", "positions_angstrom": [[8.921, 7.249, 11.884], [4.109, 6.675, 7.509], [1.584, 4.051, 8.032], [0.704, 8.349, 12.852], [6.549, 6.135, 11.413], [1.71, 4.285, 11.224], [2.352, 7.379, 5.756], [8.678, 5.124, 7.649], [3.667, 2.096, 10.041], [8.86, 3.654, 9.785], [1.629, 8.667, 6.476], [5.642, 5.861, 15.719], [2.582, 6.398, 14.904], [1.619, 8.885, 9.658], [9.131, 9.776, 12.243], [1.655, 8.47, 8.102], [7.398, 9.168, 8.565], [3.011, 6.789, 11.5], [8.417, 0.214, 11.137], [9.059, 0.862, 18.811], [3.836, 0.393, 6.334], [2.869, 3.189, 7.564], [3.93, 6.014, 20.888], [0.127, 3.354, 7.868], [3.53, 7.644, 14.409], [7.943, 5.652, 6.285], [7.91, 9.407, 5.465], [0.143, 8.751, 10.305], [6.96, 10.434, 7.645], [4.878, 10.384, 10.395], [5.672, 6.67, 7.928], [6.789, 10.482, 6.024], [5.194, 10.15, 5.784], [2.252, 10.384, 9.778], [1.124, 3.954, 16.229], [5.534, 3.272, 6.69], [10.009, 8.404, 11.789], [0.074, 8.82, 5.988], [6.182, 8.06, 8.624], [6.534, 6.389, 6.597], [7.602, 4.289, 5.413], [2.514, 9.981, 6.082], [3.943, 3.288, 6.334], [3.723, 7.413, 12.794], [9.007, 8.393, 6.191], [5.607, 0.224, 11.826], [3.984, 0.674, 7.939], [2.973, 6.073, 6.503], [8.116, 2.613, 7.316], [3.692, 1.853, 5.58], [0.343, 3.523, 11.706], [1.763, 4.274, 9.632], [9.042, 3.619, 8.163], [3.614, 4.779, 5.68], [7.008, 1.477, 5.38], [4.035, 5.846, 10.675], [8.846, 6.849, 5.638], [2.617, 7.934, 10.464], [4.495, 5.809, 16.944], [8.65, 8.45, 7.789], [5.913, 5.393, 8.897], [3.691, 0.573, 9.507], [7.069, 0.957, 11.655], [9.372, 2.955, 11.154], [4.197, 2.743, 11.404], [5.552, 5.308, 10.51], [8.992, 2.657, 16.852], [2.901, 3.489, 12.031], [7.038, 2.917, 6.15], [7.886, 9.702, 9.987], [1.665, 5.462, 7.254], [4.786, 1.586, 12.428], [0.406, 6.008, 24.614], [8.966, 7.716, 18.942], [2.497, 4.297, 20.53], [8.046, 7.749, 22.605], [5.326, 0.754, 22.8], [9.095, 4.282, 18.997], [8.091, 2.497, 24.56], [3.938, 9.455, 20.825], [0.401, 2.508, 24.619], [8.619, 7.844, 16.6], [2.555, 7.737, 20.485], [10.274, 6.03, 19.371], [8.014, 4.517, 17.011], [0.399, 9.51, 24.62], [6.799, 4.248, 24.187], [5.122, 5.925, 19.154], [3.698, 7.514, 18.771], [6.522, 4.272, 18.698], [1.17, 7.458, 18.868], [1.331, 5.994, 20.863], [8.047, 4.246, 22.602], [8.091, 9.494, 24.566], [5.326, 4.253, 22.797], [1.548, 7.759, 24.191], [0.076, 0.756, 22.803], [2.617, 0.75, 20.413], [2.796, 7.765, 22.604], [9.14, 2.516, 20.99], [7.079, 9.339, 17.049], [8.046, 0.745, 22.607], [5.326, 7.756, 22.799], [6.405, 1.221, 18.172], [5.168, 2.559, 19.23], [0.074, 7.758, 22.804], [4.211, 2.504, 23.086], [6.797, 7.749, 24.19], [7.213, 1.481, 15.083], [6.32, 7.54, 18.919], [1.546, 0.758, 24.194], [8.096, 5.993, 24.56], [9.462, 2.503, 23.089], [3.967, 2.49, 20.962], [5.65, 2.502, 24.614], [2.842, 9.51, 24.565], [2.77, 8.998, 14.841], [6.702, 9.676, 20.281], [7.76, 4.189, 20.534], [7.988, 0.812, 20.524], [7.877, 0.767, 16.823], [0.412, 7.974, 16.484], [8.562, 4.302, 14.949], [7.648, 7.772, 20.496], [2.797, 4.256, 22.601], [2.847, 6.008, 24.555], [2.844, 2.511, 24.563], [9.464, 6.002, 23.088], [3.981, 0.917, 18.918], [7.08, 6.414, 16.4], [1.272, 4.693, 18.756], [9.46, 9.505, 23.092], [6.795, 0.748, 24.192], [1.426, 0.731, 18.531], [5.653, 6.002, 24.611], [4.214, 6.005, 23.083], [9.502, 5.945, 17.194], [0.076, 4.253, 22.803], [9.151, 9.537, 20.92], [1.462, 9.517, 20.532], [1.551, 4.256, 24.189], [4.209, 9.506, 23.09], [5.649, 9.501, 24.618], [2.797, 0.762, 22.608], [5.986, 5.502, 14.075], [1.737, 5.793, 11.811], [6.736, 3.267, 13.953], [0.257, 2.644, 18.357], [0.278, 1.274, 14.605], [0.519, 9.431, 14.756], [6.597, 5.904, 20.705], [9.48, 9.988, 16.602], [5.848, 9.405, 12.669], [9.466, 1.379, 10.74], [0.024, 9.502, 18.777], [8.558, 3.175, 12.522], [7.018, 7.487, 13.109], [9.086, 6.032, 20.975], [10.486, 3.322, 14.478], [5.452, 3.758, 11.138], [8.661, 8.1, 14.67], [5.269, 9.482, 18.558], [5.029, 7.458, 15.084], [3.884, 4.173, 19.011], [1.472, 2.545, 20.377], [2.078, 6.105, 16.956], [6.17, 4.131, 16.023], [6.623, 2.443, 20.607]]}, "structure_after_r2SCAN": {"cell_angstrom": [10.5, 10.5, 30.0], "elements": "O O Si O O Si O O O O Si Si O Si O O Si Si Si O Si O O O Si Si O O O O Si Si O O O O Si O O O O O Si O Si Si O Si O O O O Si O O O O O O O O Si O Si Si Si O O Si O O O O O Hf O O O O O O Hf Hf Hf Hf O Hf Hf O O O O O O O Hf O Hf O O O O O O Hf O Hf Hf O O Hf O Hf O O O O O Hf Hf Hf O O Hf O O O Hf O O O Hf Hf O O Hf O O O O Hf Hf O O O O Th Th O Th O O O O Th O Th O Th O O Th O O O Th O O", "tags": "100111001101111001110010100101000110100000010100001100010110011111110101211221212111122111112222212112211222112221221111111122221112212212112222111111111111111111111111", "positions_angstrom": [[8.874, 7.295, 11.783], [4.109, 6.675, 7.509], [1.584, 4.051, 8.032], [0.7, 8.346, 12.736], [6.519, 6.159, 11.381], [1.685, 4.314, 11.216], [2.352, 7.379, 5.756], [8.678, 5.124, 7.649], [3.648, 2.122, 10.01], [8.837, 3.672, 9.776], [1.629, 8.667, 6.476], [5.596, 5.89, 15.625], [2.615, 6.409, 14.748], [1.582, 8.933, 9.639], [9.118, 9.813, 12.225], [1.655, 8.47, 8.102], [7.398, 9.168, 8.565], [2.994, 6.826, 11.446], [8.394, 0.243, 11.119], [9.032, 0.89, 18.667], [3.836, 0.393, 6.334], [2.869, 3.189, 7.564], [3.875, 6.057, 20.738], [0.127, 3.354, 7.868], [3.547, 7.68, 14.315], [7.943, 5.652, 6.285], [7.91, 9.407, 5.465], [0.087, 8.822, 10.232], [6.96, 10.434, 7.645], [4.832, 10.392, 10.397], [5.672, 6.67, 7.928], [6.789, 10.482, 6.024], [5.194, 10.15, 5.784], [2.204, 10.436, 9.752], [1.088, 4.009, 16.089], [5.534, 3.272, 6.69], [9.975, 8.433, 11.714], [0.074, 8.82, 5.988], [6.182, 8.06, 8.624], [6.534, 6.389, 6.597], [7.602, 4.289, 5.413], [2.514, 9.981, 6.082], [3.943, 3.288, 6.334], [3.762, 7.472, 12.698], [9.007, 8.393, 6.191], [5.576, 0.255, 11.813], [3.984, 0.674, 7.939], [2.973, 6.073, 6.503], [8.116, 2.613, 7.316], [3.692, 1.853, 5.58], [0.32, 3.542, 11.685], [1.759, 4.285, 9.625], [9.042, 3.619, 8.163], [3.614, 4.779, 5.68], [7.008, 1.477, 5.38], [4.004, 5.879, 10.604], [8.846, 6.849, 5.638], [2.577, 7.982, 10.44], [4.452, 5.866, 16.835], [8.65, 8.45, 7.789], [5.913, 5.393, 8.897], [3.661, 0.59, 9.501], [7.032, 0.988, 11.594], [9.356, 2.971, 11.137], [4.166, 2.769, 11.37], [5.52, 5.332, 10.493], [9.032, 2.693, 16.685], [2.882, 3.514, 12.008], [7.038, 2.917, 6.15], [7.874, 9.713, 9.982], [1.665, 5.462, 7.254], [4.747, 1.616, 12.402], [0.339, 6.051, 24.459], [8.939, 7.747, 18.796], [2.463, 4.35, 20.385], [7.979, 7.792, 22.45], [5.259, 0.797, 22.646], [9.036, 4.331, 18.861], [8.024, 2.54, 24.405], [3.905, 9.514, 20.682], [0.334, 2.551, 24.464], [8.605, 7.843, 16.485], [2.52, 7.78, 20.344], [10.241, 6.071, 19.256], [7.971, 4.54, 16.893], [0.332, 9.554, 24.466], [6.732, 4.292, 24.032], [5.067, 5.981, 18.995], [3.703, 7.615, 18.658], [6.479, 4.307, 18.567], [1.139, 7.497, 18.745], [1.272, 6.036, 20.749], [7.979, 4.289, 22.447], [8.024, 9.537, 24.411], [5.258, 4.297, 22.642], [1.481, 7.802, 24.037], [0.009, 0.799, 22.648], [2.595, 0.784, 20.266], [2.729, 7.808, 22.45], [9.097, 2.548, 20.81], [7.037, 9.381, 16.894], [7.979, 0.788, 22.452], [5.258, 7.8, 22.644], [6.444, 1.256, 18.095], [5.133, 2.601, 19.085], [0.007, 7.801, 22.65], [4.143, 2.547, 22.931], [6.73, 7.792, 24.035], [7.259, 1.534, 14.984], [6.307, 7.576, 18.758], [1.479, 0.802, 24.04], [8.028, 6.036, 24.405], [9.395, 2.546, 22.934], [3.932, 2.522, 20.808], [5.582, 2.545, 24.459], [2.775, 9.553, 24.41], [2.79, 9.029, 14.761], [6.652, 9.701, 20.139], [7.694, 4.239, 20.392], [7.9, 0.858, 20.364], [7.874, 0.758, 16.718], [0.404, 7.914, 16.31], [8.457, 4.369, 14.846], [7.594, 7.813, 20.346], [2.73, 4.3, 22.446], [2.78, 6.052, 24.4], [2.777, 2.555, 24.408], [9.397, 6.046, 22.933], [3.962, 0.958, 18.752], [7.056, 6.428, 16.27], [1.221, 4.715, 18.647], [9.393, 9.548, 22.937], [6.728, 0.792, 24.037], [1.365, 0.763, 18.457], [5.586, 6.045, 24.456], [4.147, 6.048, 22.928], [9.467, 5.954, 17.066], [0.009, 4.296, 22.648], [9.102, 9.587, 20.763], [1.427, 9.547, 20.441], [1.484, 4.299, 24.035], [4.142, 9.549, 22.935], [5.582, 9.545, 24.463], [2.73, 0.806, 22.453], [5.906, 5.512, 13.987], [1.731, 5.827, 11.776], [6.642, 3.308, 13.874], [0.175, 2.67, 18.342], [0.339, 1.198, 14.558], [0.51, 9.427, 14.653], [6.537, 5.948, 20.557], [9.471, 9.947, 16.52], [5.824, 9.474, 12.699], [9.456, 1.396, 10.717], [-0.019, 9.519, 18.712], [8.516, 3.167, 12.485], [6.997, 7.515, 13.058], [9.029, 6.076, 20.832], [10.322, 3.224, 14.476], [5.419, 3.784, 11.122], [8.668, 8.095, 14.558], [5.225, 9.502, 18.405], [5.041, 7.503, 14.991], [3.854, 4.214, 18.872], [1.447, 2.591, 20.278], [1.933, 6.071, 16.748], [6.096, 4.146, 15.946], [6.566, 2.49, 20.488]]}, "run_times": ["melt and quench of 2 cells with the learned potential PET-MAD, 64 runs (168 atoms): 2,776 to 5,001 s each on 4 vCPUs (AMD EPYC, Intel Xeon).", "r²SCAN relaxation, 127 runs (168 atoms): 162 to 802 s each on 16 vCPUs (AMD EPYC, Intel Xeon).", "HSE06 single point, 4 runs (168 atoms): 509 to 933 s each on 16 vCPUs (AMD EPYC, Intel Xeon)."]}